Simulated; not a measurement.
{"formula": "Rb2GdDyO4", "space_group": "P-3m1", "property": "refractive index and optical absorption", "method": {"name": "r²SCAN by independent particles, moved to HSE06's gap, without excitons, local fields, phonons or spin–orbit coupling", "program": "our DFT code", "known_error": "We have no test on magnets or with 4f electrons held in the core, and in our tests on 54 other crystals with direct gaps over 1.2 eV, it missed the refractive index measured below the gap by 3% on average."}, "notes": ["In a magnet one shift for all transitions is crude, and those within an ion's own shell, which colour many such crystals, are missing. The 4f electrons of Dy are held in the core, so every transition from or to them is missing, and the real crystal can absorb light below these onsets. r²SCAN misplaces the f levels of Gd, so the transitions from or to them are unreliable.", "Spin–orbit coupling, which is left out, may lower the onsets.", "The remaining notes are on the crystal's structure and ground state.", "Dy is calculated as trivalent, with its 4f electrons held in the core, so their moment and levels are left out. Its PAW file is pslibrary's, regenerated with an added f projector that was set by agreement with VASP.", "The gap in r²SCAN is usually too narrow, but the 4f levels that are left out, above all Pr's and Tb's, can really lie inside a wide gap, and make the real one narrower still.", "r²SCAN can choose the wrong magnetic order, or give one to a crystal that really has none."], "caution": "Some of these results are doubtful; see the notes after them.", "values": {"refractive_index_at_long_wavelengths": 1.85, "electronic_permittivity": 3.41, "refractive_index_at_589_nm": 1.88, "refractive_index_at_589_nm_by_polarisation": {"across c": 1.9, "along c": 1.83}, "birefringence_at_long_wavelengths": 0.065, "birefringence_at_589_nm": 0.069, "abbe_number": 41, "onset_of_direct_absorption_at_1_per_μm_eV": 5.36, "onset_above_band_gap_eV": 0.17, "onset_of_direct_absorption_at_10_per_μm_eV": 5.67, "direct_absorption_at_589_nm_per_μm": 0, "efficiency_of_an_ideal_solar_cell_0.5_μm_thick_by_direct_absorption_percent": 0.0}, "structure": {"cell": {"a": 3.507, "c": 13.025}, "sites": [["Rb", "2d", "1/3", "2/3", 0.2514], ["Gd", "1a", 0, 0, 0], ["Dy", "1b", 0, 0, 0.5], ["O", "2d", "1/3", "2/3", 0.587], ["O", "2d", "1/3", "2/3", 0.9098]], "relaxed_in": "r²SCAN", "starting_structure": "a calculated one from the Open Quantum Materials Database"}, "ground_state": {"method": "r²SCAN", "program": "our DFT code", "energy_above_hull_meV_per_atom": 2, "magnetic_order_without_the_4f_moments_of_Dy": "antiferromagnetic"}, "notes_on_the_results": {"notes": ["Every transition is moved up by 1.13 eV, which makes the least direct gap 5.19 eV, as in HSE06. That is also its band gap.", "The transition across r²SCAN's least direct gap is weak: its Kane energy 2|p|²/m is 0.25 eV, as a mean over polarisations (0.37 across c and 0.00 along c). The first transition at that point whose mean Kane energy is 1 eV or more lies 0.63 eV higher.", "Some polarisation reaches 1 per μm at 5.28 eV, and at 5.48 eV all of them do, a spread of 0.20 eV. By axis, it is first reached at 5.35 eV across c and 5.39 eV along c.", "Up to 12 eV, the mean ε₂, smoothed by 0.1 eV, has peaks of 2.7 at 6.7 eV, 3.0 at 8.0 eV and 4.0 at 10.2 eV.", "The order of its spins splits polarisations that the given structure makes alike, so the spread of the onsets is unsure, and the birefringence may owe something to that order.", "The onsets share the error of HSE06's gap. In our tests on crystals other than halides to which it gave 4 to 6 eV, HSE06 missed 14 measured band gaps by 0.4 eV on average, nearly always too narrow, and 28 edges of absorption by as much, either way."]}, "run_times": {"this_property": ["Our DFT code, HSE06 single point with band energies (16 atoms, 36 k-points, bands at 4 k-points, spin-polarised): 6.5 min on 16 vCPUs (Intel Xeon).", "Our DFT code, r²SCAN single point with independent-particle optics (16 atoms, 288 k-points, 161 bands, k·p interpolation between the k-points, spin-polarised): 2.5 min on 16 vCPUs (Intel Xeon).", "Our DFT code, r²SCAN single point with independent-particle optics (16 atoms, 288 k-points, 1 k-point for the optics, 65 empty bands, spin-polarised): 47 s on 16 vCPUs (AMD EPYC).", "Together these used 2.6 vCPU-hours."]}}